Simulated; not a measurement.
{"formula": "TlCuZn2Br6", "space_group": "C2/c", "property": "orbital make-up of the electronic states", "method": {"name": "r²SCAN+rVV10, with Löwdin's projections of the states", "program": "our DFT code", "known_error": "In our tests on 61 crystals, our DFT code and VASP agreed within 0.05 eV on a centre and 1 point on a share nine times in ten, but another choice of orbitals often changes a share by 10 to 60% of itself, and typically moves a centre by 0.1 eV, or by 0.3 for an early metal's d and 0.7 for a metal's p."}, "notes": ["Our DFT code projects the states on free atoms' orbitals, made orthogonal by Löwdin's method, and our own script averages over energy, so counts and shares are approximate.", "A shell's centre is the mean energy of the middle 80% of its filled states, over all its element's atoms, and its marks are the means around their 10% and 90% points. Its count includes its share of the bonds, so a formally empty shell has one too.", "In our tests against measurement (in arXiv:1505.05245 and arXiv:2007.11150), r²SCAN put the d states of Zn and Cd 1.6 to 3.2 eV too high.", "Energies are from the valence-band top, and states are counted down to −12 eV, or −17 for Tl 6s, Tl 6p, Zn 3d and Br 4p. A shell may have gaps between its marks, so its centre is a mean and needn't be a level. Weight in a distant band can pull a mark far out, and the centre too.", "The shares of the highest filled and the lowest empty state are means over any states that are degenerate with them. Those within 0.3 eV can differ, since a flatter band nearby can outweigh that state.", "These states are calculated without spin–orbit coupling, which would split Br 4p and Tl 6p.", "The remaining notes are on the crystal's structure and ground state.", "r²SCAN binds monovalent Cu in halides too weakly against divalent Cu and the metal, by 0.3 to 0.5 eV for each Cu atom in our tests against measurement. So it makes the real CuCl, CuBr and CuI unstable, and halides with less Cu too stable.", "r²SCAN+rVV10 puts Cu's and Ag's filled d levels too high, so such a compound's gap is typically 1 to 2 eV too narrow, and can close.", "With spin–orbit coupling a gap in r²SCAN+rVV10 is usually too narrow, so it needn't be nearer the real one than the gap without."], "caution": "Some of these results are doubtful; see the notes after them.", "structure": {"cell": {"a": 13.222, "b": 15.02, "c": 6.299, "beta": 99.66}, "sites": [["Tl", "4e", 0, 0.1039, 0.25], ["Cu", "4e", 0, 0.6642, 0.25], ["Zn", "8f", 0.1891, 0.4207, 0.2274], ["Br", "8f", 0.1095, 0.2895, 0.0621], ["Br", "8f", 0.1313, 0.086, 0.7428], ["Br", "8f", 0.1316, 0.4331, 0.5806]], "relaxed_in": "r²SCAN+rVV10", "starting_structure": "a calculated one from the Alexandria database"}, "values": {"filled_shells": {"Tl 6s": {"electrons_per_atom": 2.0, "centre_eV": -4.46, "lower_mark_eV": -5.8, "upper_mark_eV": -1.6}, "Tl 6p": {"electrons_per_atom": 0.8, "centre_eV": null, "lower_mark_eV": null, "upper_mark_eV": -2.1}, "Cu 3d": {"electrons_per_atom": 9.9, "centre_eV": -0.69, "lower_mark_eV": -2.5, "upper_mark_eV": -0.2}, "Zn 3d": {"electrons_per_atom": 10.0, "centre_eV": -7.1, "lower_mark_eV": -7.3, "upper_mark_eV": -6.4}, "Br 4p": {"electrons_per_atom": 5.6, "centre_eV": -3.17, "lower_mark_eV": -5.5, "upper_mark_eV": -1.7}}, "shares_within_0.3_eV_of_the_valence_band_top_percent": {"Cu 3d": 72, "Br 4p": 22, "the rest": 6}, "shares_within_0.3_eV_of_the_conduction_band_bottom_percent": {"Tl 6p": 30, "Br 4p": 15, "Cu 3d": 1, "Tl 6s": 1, "the rest": 54}, "shares_of_the_highest_filled_state_percent": {"Cu 3d": 69, "Br 4p": 26, "Tl 6s": 1, "the rest": 4}, "shares_of_the_lowest_empty_state_percent": {"Br 4p": 17, "Tl 6p": 13, "Cu 3d": 3, "Tl 6s": 1, "the rest": 66}}, "ground_state": {"method": "r²SCAN+rVV10", "program": "our DFT code", "energy_above_hull_meV_per_atom": 65, "magnetic_order": "none"}, "notes_on_the_results": {"notes": ["Part of Tl 6p lies far down, among the s bands, which pull its lower mark down to −15.2 eV, and can pull its centre too, which comes out at −5.33 eV, so neither is given as a value.", "The rest of the states lies in shells that aren't named, such as most elements' outer s, or in no orbital, as between the atoms. At the conduction-band bottom it is so large that the named shells are a poor description. Most metals' empty p shells aren't projected on, so their neighbours' counts and shares take in part of that weight.", "The remaining notes are on the crystal's structure and ground state.", "The crystal's relaxation moved far from the starting structure.", "The crystal's strongest bonds, judged by their lengths, formed layers before its relaxation, and now form a three-dimensional network."]}, "run_times": {"this_property": ["Our DFT code, r²SCAN+rVV10 single point with density of states (20 atoms, 36 k-points, 324-point k-mesh for the density of states): 2.3 min on 16 vCPUs (Intel Xeon)."]}}